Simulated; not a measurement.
{"formula": "K2PtCl4F2", "space_group": "I4/mmm", "property": "relaxed structure and formation energy", "method": {"name": "r²SCAN", "program": "dft", "known_error": "On oxides and halides in our tests, it missed measured formation enthalpies by 0.07 eV per atom and volumes by 1% on average. Its competing phases and elements may have used any of our builds. Put on one zero, their energies agreed within 0.13 meV per atom in nine of ten, but about one magnetic run in fifty ended in another state."}, "notes": ["A learned potential took the relaxation's first steps, and DFT finished it. No distortion of lower symmetry was looked for, except any that an order of spins or orbitals brings, so the crystal may be unstable against one.", "The values with spin–orbit coupling rest on a further run, with no atom moved. All the others leave it out.", "The hull is built from a list of measured and predicted phases of these elements, in the same method. Most of those were relaxed by a learned potential and then loosely by DFT, which in a few left the potential's cell as it was.", "In our tests the cohesive energies of 22 transition metals missed by 0.4 eV per atom on average, and a compound carries its elements' errors in proportion.", "The formation energy is relative to bcc K, fcc Pt, Cl₂ molecules and F₂ molecules.", "Our list of phases has no other structure of this formula, so none was compared.", "In our tests on compounds of Rh, Ir, Pd, Pt or Au with oxygen or a halogen, the gap in r²SCAN was typically 30 to 50% narrower than HSE06's, which may itself be too wide.", "With spin–orbit coupling a gap in r²SCAN is usually too narrow, so it needn't be nearer the real one than the gap without."], "structure": {"cell": {"a": 6.786, "c": 9.093}, "sites": [["K", "4d", 0, 0.5, 0.25], ["Pt", "2a", 0, 0, 0], ["Cl", "8h", 0.2416, 0.2416, 0], ["F", "4e", 0, 0, 0.2156]], "relaxed_in": "r²SCAN", "before_relaxation": {"source": "a calculated one from the Alexandria database", "space_group": "I4/mmm", "cell": {"a": 6.899, "c": 9.344}, "sites": [["K", "4d", 0, 0.5, 0.25], ["Pt", "2a", 0, 0, 0], ["Cl", "8h", 0.2395, 0.2395, 0], ["F", "4e", 0, 0, 0.2132]]}}, "values": {"formation_energy_eV_per_atom": -1.733, "energy_above_hull_meV_per_atom": 35, "cohesive_energy_eV_per_atom": 3.33, "band_gap_eV": 2.12, "gap_is_direct": true, "least_direct_gap_eV": 2.12, "density_g_per_cm3": 3.59, "volume_Å3_per_atom": 23.26, "magnetic_order": "none", "formation_energy_with_spin_orbit_eV_per_atom": -1.743, "band_gap_with_spin_orbit_eV": 1.98, "least_direct_gap_with_spin_orbit_eV": 1.98, "dimensions_of_bonding": 3, "is_polar": false, "nearest_neighbours_Å": {"Pt–F": 1.96, "Pt–Cl": 2.32, "K–Cl": 3.31}, "neighbours": {"K": "8 Cl at 3.31 Å and 4 F at 3.41 Å [KCl₈F₄ cuboctahedron]", "Pt": "2 F at 1.96 Å (180° apart) and 4 Cl at 2.32 Å [PtF₂Cl₄ octahedron]", "Cl": "1 Pt at 2.32 Å and 4 K at 3.31 Å", "F": "1 Pt at 1.96 Å and 4 K at 3.41 Å"}, "lowest_mixture_of_other_formulas": [{"formula": "K2PtCl6", "space_group": "Fm-3m", "share_of_atoms": 0.667, "formation_energy_eV_per_atom": -1.46, "structure_is_from": "the Materials Project"}, {"formula": "K2PtF6", "space_group": "P-3m1", "share_of_atoms": 0.333, "formation_energy_eV_per_atom": -2.384, "structure_is_from": "the Materials Project"}], "energy_above_that_mixture_meV_per_atom": 35}, "notes_on_the_results": {"notes": ["No moments survive from a start with parallel spins.", "The band gap is direct, at the zone-boundary point k = (0.5, 0.5, 0). Here k is in the reciprocal axes of the conventional cell."]}, "run_times": {"relaxation_and_ground_state": ["The learned potential PET-MAD, first guess at the structure, which DFT may not use (9 atoms): 12 s on 4 vCPUs (AMD EPYC).", "r²SCAN single point, 3 runs (9 atoms): from 7 s (3×3×3 k-mesh) to 12 s (75 k-points, spin-polarised) on 4 vCPUs (Intel Xeon), summing to 27 s.", "r²SCAN relaxation (9 atoms, 75 k-points, 6 steps): 17 s on 4 vCPUs (Intel Xeon).", "r²SCAN single point with band energies, 3 runs (9 atoms, 75 k-points): from 11 s (bands at 43 k-points) to 22 s (bands at 59 k-points) on 4 vCPUs (Intel Xeon), summing to 46 s.", "r²SCAN+SOC single point with band energies (9 atoms, 3×3×3 k-mesh, bands at 9 k-points): 16 s on 4 vCPUs (Intel Xeon).", "r²SCAN+SOC single point with band energies (9 atoms, 3×3×3 k-mesh, with a search for the band edges over many further k-points): 8 s on 16 vCPUs (Intel Xeon).", "Together these used 10 vCPU-minutes."]}}